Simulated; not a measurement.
{"formula": "Co2Te3Se", "space_group": "C2/m", "property": "Bader charges", "method": {"name": "r²SCAN+rVV10, with Bader's analysis of the density", "program": "our DFT code", "known_error": "In our tests on over 100 crystals, our DFT code's and VASP's mean charges of an element differed by 0.01 e in the median, and by about 0.3 e at most, in perchlorates, where our DFT code's match a calculation with all the electrons."}, "notes": ["Sites are numbered by element in the order of the structure's list, and are given only where an element's atoms differ by 0.05 e or more.", "A Bader charge is not an oxidation state: in a salt it's usually smaller, and in an alloy it also counts how the atoms share the space.", "Our own script averages the atoms' charges, and gives any maximum of the density on a bond between two like atoms of a non-metal or metalloid to those atoms.", "Electrons between the atoms, as in an electride, count as an atom's unless the density has a maximum there.", "The values leave out spin–orbit coupling."], "structure": {"cell": {"a": 12.623, "b": 3.677, "c": 12.698, "beta": 119.6}, "sites": [["Co", "4i", 0.2473, 0, 0.3687], ["Co", "4i", 0.2483, 0, 0.867], ["Te", "4i", 0.1298, 0, 0.4846], ["Te", "4i", 0.1326, 0, 0.984], ["Te", "4i", 0.3806, 0, 0.7709], ["Se", "4i", 0.3583, 0, 0.2635]], "relaxed_in": "r²SCAN+rVV10", "starting_structure": "a calculated one from the Alexandria database"}, "values": {"mean_charges_e": {"Co": 0.2, "Te": 0.0, "Se": -0.41}, "charges_of_unlike_sites_e": {"Co1": 0.16, "Co2": 0.24}, "mean_basin_volumes_Å3": {"Co": 11.6, "Te": 27.1, "Se": 23.8}}, "ground_state": {"method": "r²SCAN+rVV10", "program": "our DFT code", "energy_above_hull_meV_per_atom": 40, "magnetic_order": "none"}, "run_times": {"this_property": ["Our DFT code, r²SCAN+rVV10 single point with Bader charges (12 atoms, 432 k-points): 33 s on 16 vCPUs (AMD EPYC)."]}}